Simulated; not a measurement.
{"formula": "MnWO4", "space_group": "P2/c", "property": "the electronic and static permittivities, Born charges and optical vibrations at Γ", "method": {"name": "the dielectric response, starting from the crystal as relaxed in BLYP", "program": "our DFT code", "run_in": "BLYP", "as_run": ["Our DFT code calculated the response to a field and the vibrations at Γ by perturbation theory in BLYP, for the relaxed crystal, in its magnetic order."], "by_quantity": ["birefringence: BLYP, of the electrons alone, at long wavelengths; in size", "refractive index: BLYP, of the electrons alone, at long wavelengths"], "in_general": "Perturbation theory gives the electronic permittivity and, except in most magnets, the Born charges. Where it can't take the ground state's functional, another stands in. Harmonic vibrations give the ions' part. Against measurements, r²SCAN's electronic permittivity was typically 5% off (HSE06's 2%), at worst 31% high or 66% low, and the top frequency 3%. Across 120 crystals, r²SCAN's static permittivity was typically 4% off below 20, and 21% above. Our DFT code gives the electrons' response and force constants. A repeat uses VASP. Our own scripts take slopes where runs give only forces or Berry phases, impose symmetry and sum rules, find the modes, and apply Gonze and Lee's formulas.", "caveats": ["In our tests r²SCAN's ε∞ was 7% above measurement in GaAs, but 29% in Cu₂O, whose band edge has d states."]}, "notes": ["Our DFT code calculated the response to a field and the vibrations at Γ by perturbation theory in BLYP, for the relaxed crystal, in its magnetic order."], "caution": "Some of these results are doubtful; see the notes after them.", "structure": {"cell": {"a": 4.835, "b": 5.896, "c": 5.066, "beta": 91.07}, "sites": [["Mn", "2e", 0, 0.1785, 0.25], ["W", "2f", 0.5, 0.6775, 0.25], ["O", "4g", 0.2453, 0.1308, 0.6013], ["O", "4g", 0.2878, 0.3925, 0.0607]], "relaxed_in": "BLYP", "starting_structure": "a measured one from the Crystallography Open Database"}, "values": {"electronic_permittivity": 7.36, "static_permittivity": 21.2, "refractive_index": 2.714, "birefringence": 0.37, "lowest_optical_vibration_at_Γ_in_cm⁻¹": 77, "highest_vibration_at_Γ_without_the_longitudinal_shift_in_cm⁻¹": 777, "highest_vibration_at_Γ_with_the_longitudinal_shift_in_cm⁻¹": 780}, "notes_on_the_results": {"notes": ["Electronic permittivity ε∞, with the ions held: 6.32 along b, and from 7.46 to 8.31 in the plane of a and c, with a mean of 7.36. Well below the gap and above the vibrations, the mean gives a refractive index of 2.714, and the birefringence is 0.370. In BLYP, whose gaps are usually too narrow, the least direct gap is only 1.44 eV, so the index and the figures that follow from it may be too large. In our tests r²SCAN's ε∞ was 7% above measurement in GaAs, but 29% in Cu₂O, whose band edge has d states.", "Born charges in e, as means over directions: Mn +2.84 (principal values +2.59, +2.66 and +3.28), W +6.35 (principal values +5.59, +5.74 and +7.72), O1 −2.13 (principal values −4.03, −1.43 and −0.93), O2 −2.47 (principal values −4.00, −2.43 and −0.97).", "Static permittivity, with the ions free and the cell held: 17.2 along b, and from 20.9 to 25.4 in the plane of a and c, with a mean of 21.2. Of the 13.8 that the ions add to the mean, 4.37 comes from the vibration at 236 cm⁻¹ (kinetic energy 84% O), 1.80 from that at 151 cm⁻¹ (81% Mn and 13% W) and 1.47 from that at 175 cm⁻¹ (78% Mn and 13% W). The polar vibrations' mean frequency, weighted by what each adds and taken over inverse squares, is 216 cm⁻¹.", "Optical vibrations at Γ, without the longitudinal shift, run from 77 to 777 cm⁻¹, and number 33. The lowest one's kinetic energy is 80% W and 12% Mn, and the highest one's 96% O. With the field that a long polar wave brings, the highest frequency in any direction is 780 cm⁻¹."], "on_the_method": {"caveats": ["In BLYP, whose gaps are usually too narrow, the least direct gap is only 1.44 eV, so the index and the figures that follow from it may be too large."]}}, "run_times": {"this_calculation": ["Our DFT code, BLYP DFPT Γ-point phonons, permittivity and Born charges with their ground state (48 atoms, 36 k-points, 144-point k-mesh for the field's response in a reduced basis, spin-polarised): 93 min on 32 vCPUs (AMD EPYC)."]}}